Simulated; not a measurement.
{"formula": "La2Ir3AgSb4", "space_group": "P-4m2", "property": "electric field gradients and quadrupole couplings", "method": {"name": "r²SCAN", "program": "dft", "known_error": "These runs use's own PAW data, which differ from the ground state's."}, "notes": ["The gradients are for atoms at rest. Vzz is the tensor's principal value of largest size. A coupling is the size of eQVzz/h, for the isotope's tabulated quadrupole moment Q (Stone, IAEA, INDC(NDS)-0833, 2021). A site's number counts its element's sites in the structure's order.", "Spin–orbit coupling is left out, which can move the gradients at and beside Ir and Sb. In our tests it moved some heavy elements' by next to nothing, and Bi's in Bi₂Se₃ by over half."], "caution": "Some of these results are doubtful; see the notes after them.", "values": {"sites": {"La": {"Vzz_1e21_V_per_m2": -2.57, "asymmetry": 0.08, "isotope": "139La", "quadrupole_coupling_size_MHz": 12.8, "highest_NQR_line_MHz": 2.74}, "Ir1": {"Vzz_1e21_V_per_m2": -11.7, "asymmetry": 0.0, "Vzz_axis": "along c", "isotope": "191Ir", "quadrupole_coupling_size_MHz": 231, "highest_NQR_line_MHz": 116}, "Ir2": {"Vzz_1e21_V_per_m2": -8.29, "asymmetry": 0.02, "Vzz_axis": "along c (towards a neighbouring Sb)", "isotope": "191Ir", "quadrupole_coupling_size_MHz": 164, "highest_NQR_line_MHz": 81.8}, "Ag": {"Vzz_1e21_V_per_m2": -1.55, "asymmetry": 0.0}, "Sb1": {"Vzz_1e21_V_per_m2": -9.56, "asymmetry": 0.0, "isotope": "121Sb", "quadrupole_coupling_size_MHz": 126, "highest_NQR_line_MHz": 37.7}, "Sb2": {"Vzz_1e21_V_per_m2": -10.7, "asymmetry": 0.0, "isotope": "121Sb", "quadrupole_coupling_size_MHz": 140, "highest_NQR_line_MHz": 42.0}, "Sb3": {"Vzz_1e21_V_per_m2": 2.54, "asymmetry": 0.31, "isotope": "121Sb", "quadrupole_coupling_size_MHz": 33.4, "highest_NQR_line_MHz": 9.84}}}, "structure": {"cell": {"a": 4.636, "c": 10.494}, "sites": [["La", "2g", 0, 0.5, 0.2497], ["Ir", "1a", 0, 0, 0], ["Ir", "2g", 0, 0.5, 0.6158], ["Ag", "1b", 0.5, 0.5, 0], ["Sb", "1c", 0.5, 0.5, 0.5], ["Sb", "1d", 0, 0, 0.5], ["Sb", "2g", 0, 0.5, 0.8634]], "relaxed_in": "r²SCAN", "starting_structure": "a calculated one from the Alexandria database"}, "ground_state": {"method": "r²SCAN", "program": "dft", "energy_above_hull_meV_per_atom": 58, "magnetic_order": "none"}, "notes_on_the_results": {"notes": ["By Löwdin's projections in the DFT code, Ir1's d orbitals hold 8.31 electrons, and dxy + dx²−y² − (dxz + dyz)/2 − dz² is +0.03, with z along the axis of Vzz; Ir2's d orbitals hold 8.24 electrons, and dxy + dx²−y² − (dxz + dyz)/2 − dz² is −0.12, with z along the axis of Vzz. These counts move charge from anions to cations, so they compare only between sites with like neighbours, and to about 0.03 electron. A positive imbalance makes Vzz more positive, but uneven p orbitals, which aren't counted, often outweigh it.", "The gradient at Ir1 and Ir2 is less sure than the known error says.", "At La, Ag, Sb1, Sb2 and Sb3, a coarser mesh of k-points may change the gradient by up to a quarter, or by 0.04 × 10²¹ V/m² where it is small."]}, "run_times": {"this_property": ["r²SCAN single point with electric field gradients (10 atoms, 1,800 k-points): 3.1 min on 4 vCPUs (Intel Xeon).", "r²SCAN single point with electric field gradients on a coarser k-mesh as a check (10 atoms, 784 k-points): 71 s on 4 vCPUs (Intel Xeon).", "r²SCAN single point (10 atoms, 384 k-points): 45 s on 4 vCPUs (AMD EPYC).", "Together these used 20 vCPU-minutes."]}}